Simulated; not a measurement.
{"formula": "Ca3Be2TiSi2As6O20", "space_group": "P-3c1", "property": "orbital make-up of the electronic states", "method": {"name": "r²SCAN, with Löwdin's projections of the states", "program": "our DFT code", "known_error": "In our tests on 61 crystals, our DFT code and VASP agreed within 0.05 eV on a centre and 1 point on a share nine times in ten, but another choice of orbitals often changes a share by 10 to 60% of itself, and typically moves a centre by 0.1 eV, or by 0.3 for an early metal's d and 0.7 for a metal's p."}, "notes": ["Our DFT code projects the states on free atoms' orbitals, made orthogonal by Löwdin's method, and our own script averages over energy, so counts and shares are approximate.", "A shell's centre is the mean energy of the middle 80% of its filled states, over all its element's atoms, and its marks are the means around their 10% and 90% points. Its count includes its share of the bonds, so a formally empty shell has one too.", "What a shell has below the lowest energy that is counted, as in the 2s bands of N, O and F, is left out, so its count can be short.", "Energies are from the valence-band top, and states are counted down to −12 eV, or −17 for As 4s. A shell may have gaps between its marks, so its centre is a mean and needn't be a level. Weight in a distant band can pull a mark far out, and the centre too.", "The shares of the highest filled and the lowest empty state are means over any states that are degenerate with them. Those within 0.3 eV can differ, since a flatter band nearby can outweigh that state.", "The rest of the states lies in shells that aren't named, such as most elements' outer s, or in no orbital, as between the atoms. Most metals' empty p shells aren't projected on, so their neighbours' counts and shares take in part of that weight.", "The empty d shell of Ca is projected on for the shares, and not for the counts.", "The d shell of Ca is wide enough to take in part of the neighbours' states, so its weight in the filled states can be too high.", "The remaining notes are on the crystal's structure and ground state.", "The gap in r²SCAN is typically 20 to 30% too narrow, by our tests."], "values": {"filled_shells": {"Ti 3d": {"electrons_per_atom": 1.9, "centre_eV": -3.8, "lower_mark_eV": -6.5, "upper_mark_eV": -1.5}, "Si 3p": {"electrons_per_atom": 0.9, "centre_eV": -5.16, "lower_mark_eV": -7.6, "upper_mark_eV": -2.3}, "As 4s": {"electrons_per_atom": 1.3, "centre_eV": -7.01, "lower_mark_eV": -10.1, "upper_mark_eV": -0.6}, "As 4p": {"electrons_per_atom": 1.7, "centre_eV": -3.98, "lower_mark_eV": -6.2, "upper_mark_eV": -0.7}, "O 2p": {"electrons_per_atom": 5.1, "centre_eV": -3.37, "lower_mark_eV": -6.9, "upper_mark_eV": -1.3}}, "shares_within_0.3_eV_of_the_valence_band_top_percent": {"O 2p": 59, "As 4s": 19, "As 4p": 19, "Ca 3d": 1, "the rest": 2}, "shares_within_0.3_eV_of_the_conduction_band_bottom_percent": {"Ti 3d": 78, "O 2p": 11, "As 4p": 7, "Ca 3d": 1, "the rest": 3}, "shares_of_the_highest_filled_state_percent": {"O 2p": 59, "As 4s": 19, "As 4p": 19, "Ca 3d": 1, "the rest": 1}, "shares_of_the_lowest_empty_state_percent": {"Ti 3d": 78, "O 2p": 9, "As 4p": 9, "Ca 3d": 1, "the rest": 3}}, "structure": {"cell": {"a": 8.323, "c": 15.299}, "sites": [["Ca", "6f", 0.407, 0, 0.25], ["Be", "4d", "1/3", "2/3", 0.1314], ["Ti", "2a", 0, 0, 0.25], ["Si", "4d", "1/3", "2/3", 0.4269], ["As", "12g", 0.0186, 0.297, 0.6041], ["O", "4d", "1/3", "2/3", 0.0295], ["O", "12g", 0.1082, 0.2217, 0.3241], ["O", "12g", 0.1287, 0.5315, 0.8831], ["O", "12g", 0.1844, 0.4638, 0.6751]], "relaxed_in": "r²SCAN", "starting_structure": "a calculated one from the Materials Project"}, "ground_state": {"method": "r²SCAN", "program": "our DFT code", "energy_above_hull_meV_per_atom": 0, "magnetic_order": "none"}, "run_times": {"this_property": ["Our DFT code, r²SCAN single point with density of states, 2 runs (68 atoms, 48 k-points, 256-point k-mesh for the density of states): 3.1 to 3.2 min each on 16 vCPUs (Intel Xeon).", "Of these, the runs added for the analysis of the shells (methods run: r²SCAN) used 52 vCPU-minutes.", "Of these, the runs added for the analysis of the band edges (methods run: r²SCAN) used 50 vCPU-minutes.", "A calculation may also rest on runs that weren't added for it."]}}